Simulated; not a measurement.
{"formula": "La7BiSb2N2", "space_group": "I4/mmm", "property": "optical response and colour of a metal", "method": {"name": "r²SCAN+rVV10", "program": "dft", "known_error": "In our tests on 21 metals, its reflectance near 633 nm missed the measured one by 4 percentage points in the median, but by 19 to 28 in copper, TiN and AuAl₂, and in an earlier test by 38 in VN."}, "notes": ["The spectrum is that of independent particles, without local fields or spin–orbit coupling. The free electrons' damping isn't calculated, but taken as 0.1 eV. The transitions between bands are smeared by 0.1 eV, and their lifetimes, which would smooth peaks and dips, are left out.", "A reflectance is a flat surface's at normal incidence, and the colour is that of its mirror reflection in daylight. They and ε are means over polarisations. The film is free-standing and has that mean ε, and the sunlight is AM1.5G. The sphere is far smaller than the wavelength, and a value for a range is a mean over photon energy. The dip is the lowest clear local minimum from 390 to 750 nm, and its place is only rough.", "r²SCAN+rVV10 misplaces the f levels of La, so the transitions from or to them are unreliable.", "The lowest plasmon is taken as the first energy at which ε₁ rises through zero with an ε₂ under 2, or under 5 if that zero is sharp. The strongest peak of energy loss can lie far higher. Over 8 eV ε₁ often grazes zero, so the plasmon can be many eV wide, and another zero could have counted. Its energy hasn't been tested against measurement."], "structure": {"cell": {"a": 5.022, "c": 26.704}, "sites": [["La", "2a", 0, 0, 0], ["La", "4e", 0, 0, 0.1934], ["La", "8g", 0, 0.5, 0.0915], ["Bi", "2b", 0, 0, 0.5], ["Sb", "4e", 0, 0, 0.3189], ["N", "4e", 0, 0, 0.1021]], "relaxed_in": "r²SCAN+rVV10", "starting_structure": "a calculated one from the Alexandria database"}, "values": {"unscreened_plasma_energy_of_free_electrons_eV": 3.27, "least_unscreened_plasma_energy_over_polarisations_eV": 1.61, "polarisation_of_plasmon_and_onset": "across c", "lowest_plasmon_eV": 11.13, "interband_onset_eV": null, "reflectance_percent": {"450 nm": 36, "550 nm": 28, "633 nm": 22, "650 nm": 23}, "permittivity_at_633_nm": {"ε1": 3.7, "ε2": 4.6}, "dip_in_reflectance": {"wavelength_nm": 640, "reflectance_percent": 22}, "interband_ε2": {"0.5 eV": 48, "0.75 eV": 34, "1 eV": 21, "1.25 eV": 13, "1.5 eV": 6.4, "2 eV": 4.6, "3 eV": 11, "5 eV": 9.0}, "colour_CIELAB": {"L*": 60, "a*": -2, "b*": -12, "C*": 12}, "sunlight_absorbed_by_an_opaque_piece_percent": 54, "daylight_through_a_10_nm_film_percent": 53, "width_of_hyperbolic_range_eV": 0.0, "absorption_of_a_small_sphere_in_water_um2_per_um3": {"400 to 700 nm": 14, "700 to 1350 nm": 15}, "mean_interband_ε2_from_800_to_2500_nm": 23}, "ground_state": {"method": "r²SCAN+rVV10", "program": "dft", "energy_above_hull_meV_per_atom": 49, "magnetic_order": "none"}, "notes_on_the_results": {"notes": ["The free electrons' plasma energy is 3.27 eV (3.8 across c and 1.6 along c). The plasmon is given for light polarised across c, where the crystal conducts best. That polarisation's ε₁ first rises through zero at 1.63 eV, but with an ε₂ of 4.9 that is too damped to count as a plasmon. With such a loss a zero counts only if its width is under a fifth of its energy, and this one's width is 0.51 eV. The lowest zero that is sharp, or has little loss, is the plasmon at 11.13 eV.", "Up to 8 eV, the mean ε₂ of the transitions between bands has a local peak of 11 at 3.0 eV. For light polarised across c, the ε₂ of the transitions between bands is already over 1 at 0.3 eV, the lowest energy that is looked at, so no onset is given. A clear window, in which it stays under 1 just above the plasmon, is looked for only where the plasmon lies under 5 eV.", "At 633 nm, depending on the polarisation, it reflects 23% across c and 20% along c, a contrast of 3 points.", "Between 0.5 and 5 eV, a small sphere of it in water absorbs with its most prominent peak at 1.64 eV, where its cross-section for each volume is 27 μm² per μm³ and ε is −3.8 + 5.2i for the polarisation that absorbs most. By 5 eV that cross-section has risen further, to 51. The sphere's plasmon needs ε₁ near −3.5 and a small ε₂.", "From 0.3 eV, the lowest energy that is looked at, to 0.86 eV, ε₁ is negative for one polarisation and positive for another, and that is the widest of several such stretches. But to count as hyperbolic it has to be larger in size than ε₂ in both, and no such range is 0.05 eV wide. Within that stretch it comes nearest at 0.30 eV, where ε is −117 + 99i across c and 36 + 98i along c."]}, "run_times": {"this_property": ["r²SCAN+rVV10 single point with independent-particle optics (12 atoms, 243 k-points, 247 bands, k·p interpolation between the k-points): 3.6 min on 4 vCPUs (AMD EPYC)."]}}